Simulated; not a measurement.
{"film": "amorphous In–Ga–Zn oxide (In:Ga:Zn = 1:1:4)", "defect": "one added H", "series": "Added H atoms in amorphous In–Ga–Zn oxide (In:Ga:Zn = 1:1:4), from site to site", "method": "Plane-wave PAW DFT in our DFT code, at the one k-point (¼, ¼, ¼) and at the film's own fixed lattice. r²SCAN found the structures, with the middle of a smooth cutoff at 330 eV in the searches and then at 540 eV. HSE06, DD-PBE0 and HISS are single points at those structures, at 510 eV. DD-PBE0 has 1/ε∞ = 0.272 of exact exchange, by the film's calculated ε∞, and HISS is a double range-separated hybrid. An even number of electrons was relaxed without spin, and then tested for a lower magnetic state in r²SCAN, but in the hybrids only at saddles with a narrow gap. \"HSE06, relaxed\" is no single point, but has each structure converged again in HSE06. At each charge DFT relaxed starting structures about the site, and for a full shell that stayed there a learned potential proposed more. The lowest form at the site was taken, which needn't be the lowest in the cell. Where hops were searched, it then settled, step by step, into any lower minimum that it reaches with its electrons kept, either over less than 0.2 eV or, if that minimum is no hop away, by a way no higher than its lowest hop. Values are for the settled form unless they say otherwise. H was searched throughout one sphere, of radius 3.5 Å about an O, so its forms lie at different places. At +1 it's a hydroxyl. At −1 it was searched as H⁻ on metal, and separately as a hydroxyl beside two electrons that metals trap within 4.2 Å of the H, and a level takes the lower of those in each method unless it says otherwise. That second search mostly began by drawing two metals together as the O between them made way. It had no learned potential, hops or settling, so how fast its form arises is unknown, and charge 0 wasn't started from it. A hop moves an O or H by over 1.5 Å to another site, or changes what an H is bonded to. It keeps any trapped electrons at every minimum and saddle on its way, and in r²SCAN has a barrier back of at least 0.15 eV. Its barrier is r²SCAN's highest saddle over the start, with no zero-point energy or correction for images. Where it has several, those within 0.1 eV of that one were tested too, and some lower ones, as where its prefactor is large. Its rate adds the waiting time over any of them that lengthens the wait by a quarter or more in some method. An untested one may still be the slowest. A rate is along that one way, and counts no time in any minimum but the start. A hop's end may fall further. A single hop may be undone, so these aren't the activation energies of diffusion. Climbing-image nudged elastic bands (NEBs) ran towards the likeliest neighbouring minima. A saddle was sought at each hump, and any that converged was relaxed down both sides, until saddles, or NEBs with no hump, joined the two ends, or a few rounds had run. The lowest hops found are given, with each sort of end in turn. Rates are from harmonic transition-state theory with quantum modes and no thermal expansion, times Skodje and Truhlar's tunnelling factor for a parabolic barrier. A prefactor is one saddle's rate divided by exp(−barrier/kT), so it includes the zero-point energy, which the barrier leaves out. Every method's rate has r²SCAN's prefactor, in which any other mode within 15 cm⁻¹ of zero counts as 15. The modes are the whole cell's, at the lower cutoff. Structures and charges are r²SCAN's. In, Ga and Zn count as bonded to O within 2.65, 2.35 and 2.5 Å, and to H within 2.45, 2.2 and 2.25. A bond to O is broken or made if it passes that by 0.15 Å on both sides. Coordinates are in Å from the O, the vacant site, the H or the middle of two H.", "film's_making": "The film is modelled by 6 cubic, periodic and stoichiometric cells of 156 atoms, with no surface and no hydrogen of their own. A learned potential cooled each from a melt, at 10 K/ps from 1,900 to 700 K, at no pressure. 2 more of this film's cells were dropped for beginning to crystallise. r²SCAN relaxed the cells to zero pressure, though a cube keeps a shear stress of about 1 GPa, and aged them: it put a vacancy (neutral, and +2) or a proton at each O, or a hydride beside each metal atom, relaxed, undid that and relaxed again, and kept any form that was over 0.04 eV lower with no O–O or metal–metal bond. A wider search can still find lower ones. A sputtered or ALD film isn't made so, and its structure may differ.", "known_errors": "At 34 sites r²SCAN's search was repeated with twice the effort and another seed. Of their 50 lowest barriers, 37 stayed within 0.05 eV. The rest moved by a median of 24%, and three several-fold, mostly as the defect began in another form. At the full cutoff and with opposite finite differences, 12 hops' r²SCAN prefactors moved by 0.08 of a decade (root mean square; 20%), but the harmonic approximation itself wasn't tested. Converged again in cells eight times as large, in r²SCAN at the lower cutoff, 61 barriers moved by 0.10 eV (root mean square; 12% of their mean), and most where the defect rearranges the film widely. Nine more had saddles whose filled level lay over r²SCAN's conduction edge or within 0.3 eV of it, and at least four of those ionised. Even with their electrons kept at the defect, the nine fell by 25% on average (17% in HSE06 at those structures), and two by over 75%. At the same structures, 31 r²SCAN barriers differed in VASP by 0.05 eV (root mean square; 6%). Against the RPA at the same structures, 36 barriers of defects with H were on average 12% lower in r²SCAN, and 7 to 8% in HSE06 and DD-PBE0, while HISS's scattered by 12%. For 24 of bare vacancies, the root mean square difference was 5% in HSE06 and DD-PBE0, 10% in r²SCAN and 14% in HISS. ", "lab_check": "We found no measurement of single hops in a film, or of H⁻'s, so only H⁺'s long-range diffusion was tested. For H⁺ in crystalline In₂O₃, HSE06's diffusivity at 450 °C was 6 times the measured one, within our bar of 30 times, but its activation energy was 44% (0.21 eV) too high, which misses our bar of 25%. In amorphous InGaZnO₄, HSE06's diffusivity (a geometric mean of eight cells) was off from four measured ones by a factor of 12 (from the logarithms' root mean square), within the bar of 30, being about 12 times too low at 100 °C and 19 times too high at 400. Its activation energy was 54% (0.44 eV) over the slope through those four, which misses the bar of 25%, and the other methods' were 46 to 68% over. The search was widened after the first comparison, in which HSE06 had a factor of 14 and 61%. The four are from one study, by way of a later paper's figure, of films rich in H whose ratio we took to be 1:1:1, and don't lie on one line: deuterium's slope up to 200 °C is 0.89 eV, and H's from 300 °C is 1.29. In crystalline ZnO, where we set no bar as measured slopes disagree, HSE06's diffusivity at 300 °C was about 85 times two measured ones, which traps may lower. Models of films' anneals and transistors' drift that were built on like calculations have missed their tests against measurements.", "cell": {"atoms": "In12 Ga12 Zn48 O84", "side_Å": 12.55, "film's_density_g/cm³": 5.7}, "site": "cell 5, site 97, an O that was chosen at random, apart from its cell's others", "charges": [{"charge": "+1", "start": {"hydrogen_is": "a hydroxyl", "hydrogen": [{"nearest_O_Å": 0.97, "next_O_Å": 1.91, "between_those_O_Å": 2.87, "nearest_O's_metals": "Zn at 1.97 Å (5 O), Zn at 2.07 Å (5 O), Zn at 2.09 Å (5 O)", "Bader_charge_e": 0.58}]}, "search": "30 relaxations at neighbouring places, 103 NEBs and 120 saddles", "hops": [{"hop": "the proton moves to another O", "saddles_on_the_way": 2, "at_the_highest": "H turns on its O", "H_moves_Å": [3.17], "film's_change": {"furthest_move": "Zn by 0.92 Å", "move_over_0.5_Å": "4 Zn and 1 O", "bonds_broken": "3 Zn–O", "bonds_made": "3 Zn–O"}, "saddle": {"its_unstable_mode_moves_most": "H", "hydrogen": [{"nearest_O_Å": 0.965, "next_O_Å": 2.12, "between_those_O_Å": 2.66, "nearest_O's_metals": "Zn at 1.95 Å (4 O), In at 2.10 Å (5 O)", "Bader_charge_e": 0.56}], "atoms_within_3.5_Å_of_the_moving_H_xyz": "H 0.00 0.00 0.00; O 0.69 0.05 0.68; O 0.14 1.49 -1.49; Zn -1.90 -1.03 0.64; Zn 0.66 -0.23 -2.17; O -2.37 0.08 -0.94; Zn 0.16 0.63 2.47; O -0.67 -2.51 0.66; In 2.42 -1.14 0.55; In 0.35 2.74 0.10; O -1.77 0.14 2.29; O -0.41 -1.77 -2.35; O 2.51 -0.58 -1.59; O 0.37 2.57 2.15; O -1.98 2.76 0.17; Zn -0.16 -3.29 -1.12", "imaginary_wavenumber_cm⁻¹": 122}, "end": {"hydrogen_is": "a hydroxyl", "hydrogen": [{"nearest_O_Å": 0.985, "next_O_Å": 1.64, "between_those_O_Å": 2.61, "nearest_O's_metals": "Zn at 2.01 Å (4 O), In at 2.14 Å (5 O), Zn at 2.16 Å (5 O)", "Bader_charge_e": 0.6}]}, "end_over_the_start_eV": {"r²SCAN": 0.55, "HSE06": 0.56, "DD-PBE0": 0.56, "HISS": 0.56, "HSE06, relaxed": 0.55}, "barrier_eV": {"r²SCAN": 0.84, "HSE06": 0.89, "DD-PBE0": 0.89, "HISS": 0.88, "HSE06, relaxed": 0.89}, "barrier's_range_across_methods": {"eV": 0.05, "percent_of_their_mean": 6}, "repeats": [{"method": "r²SCAN in VASP 6.6.1, with its usual PAW potentials (In_d, Ga_d, Zn, O and H), at 600 eV and at the same k-point and structures. Where a filled level lies within 0.5 eV of the conduction edge, the lower of a singlet and a triplet is taken. A charged cell's PBEsol start warns of BRMIX, as it begins from neutral atoms.", "barrier_eV": 0.85}], "zero-point_change_eV": -0.02, "rates": {"100 °C": {"prefactor_THz": 8.8, "log10_of_the_rate_per_second": {"r²SCAN": 1.6, "HSE06": 0.9, "DD-PBE0": 0.9, "HISS": 1.0, "HSE06, relaxed": 0.9}, "range_in_decades": 0.7, "H's_rate_over_D's": 1.2}, "250 °C": {"prefactor_THz": 8.6, "log10_of_the_rate_per_second": {"r²SCAN": 4.8, "HSE06": 4.4, "DD-PBE0": 4.4, "HISS": 4.4, "HSE06, relaxed": 4.4}, "range_in_decades": 0.5, "H's_rate_over_D's": 1.1}, "400 °C": {"prefactor_THz": 8.5, "log10_of_the_rate_per_second": {"r²SCAN": 6.6, "HSE06": 6.3, "DD-PBE0": 6.3, "HISS": 6.3, "HSE06, relaxed": 6.3}, "range_in_decades": 0.4, "H's_rate_over_D's": 1.1}}}, {"hop": "the proton moves to another O", "saddles_on_the_way": 2, "H_moves_Å": [3.5], "film's_change": {"furthest_move": "Zn by 0.87 Å", "move_over_0.5_Å": "1 Zn", "bonds_broken": "2 Zn–O", "bonds_made": "1 Zn–O"}, "saddle": {"its_unstable_mode_moves_most": "H", "hydrogen": [{"nearest_O_Å": 1.217, "next_O_Å": 1.22, "between_those_O_Å": 2.36, "nearest_O's_metals": "In at 2.07 Å (5 O), Zn at 2.11 Å (5 O), Zn at 2.15 Å (5 O)", "Bader_charge_e": 0.6}], "atoms_within_3.5_Å_of_the_moving_H_xyz": "H 0.00 0.00 0.00; O 0.06 -0.93 0.79; O 0.41 0.60 -0.98; Zn 1.89 -0.41 -0.22; Zn -0.71 -0.49 -2.16; O 0.00 1.47 2.37; In -0.99 -2.63 0.28; O -2.12 -1.50 -1.19; In -2.92 0.18 -0.17; Ga -0.99 -0.01 2.79; Zn -0.05 2.37 -1.85; O 2.51 -0.15 1.72; O -1.81 1.16 -2.18; O -2.50 -0.46 1.76; Zn 1.39 -1.71 2.22; Zn 1.95 1.65 2.35; O -2.69 2.21 0.30", "imaginary_wavenumber_cm⁻¹": 979}, "end": {"hydrogen_is": "a hydroxyl", "hydrogen": [{"nearest_O_Å": 0.976, "next_O_Å": 2.02, "between_those_O_Å": 2.92, "nearest_O's_metals": "Zn at 1.99 Å (4 O), In at 2.15 Å (5 O), Zn at 2.39 Å (5 O)", "Bader_charge_e": 0.58}]}, "end_over_the_start_eV": {"r²SCAN": 0.15, "HSE06": 0.15, "DD-PBE0": 0.15, "HISS": 0.15, "HSE06, relaxed": 0.15}, "barrier_eV": {"r²SCAN": 1.02, "HSE06": 1.02, "DD-PBE0": 1.04, "HISS": 1.12, "HSE06, relaxed": 1.02}, "barrier's_range_across_methods": {"eV": 0.1, "percent_of_their_mean": 10}, "zero-point_change_eV": -0.13, "rates": {"100 °C": {"prefactor_THz": 3800.0, "log10_of_the_rate_per_second": {"r²SCAN": 1.9, "HSE06": 1.8, "DD-PBE0": 1.5, "HISS": 0.5, "HSE06, relaxed": 1.8}, "range_in_decades": 1.4, "H's_rate_over_D's": 5.2}, "250 °C": {"prefactor_THz": 1000.0, "log10_of_the_rate_per_second": {"r²SCAN": 5.2, "HSE06": 5.1, "DD-PBE0": 5.0, "HISS": 4.2, "HSE06, relaxed": 5.2}, "range_in_decades": 1.0, "H's_rate_over_D's": 3.1}, "400 °C": {"prefactor_THz": 520.0, "log10_of_the_rate_per_second": {"r²SCAN": 7.1, "HSE06": 7.1, "DD-PBE0": 6.9, "HISS": 6.3, "HSE06, relaxed": 7.1}, "range_in_decades": 0.8, "H's_rate_over_D's": 2.5}}}, {"hop": "the proton moves to another O", "saddles_on_the_way": 4, "at_the_highest": "a rearrangement on the way", "H_moves_Å": [3.43], "film's_change": {"furthest_move": "Zn by 0.95 Å", "move_over_0.5_Å": "2 Zn", "bonds_broken": "1 In–O and 4 Zn–O", "bonds_made": "3 Zn–O"}, "saddle": {"its_unstable_mode_moves_most": "O", "hydrogen": [{"nearest_O_Å": 0.981, "next_O_Å": 2.1, "between_those_O_Å": 3.05, "nearest_O's_metals": "Zn at 2.08 Å (4 O), In at 2.16 Å (5 O), Zn at 2.22 Å (5 O)", "Bader_charge_e": 0.57}], "moving_O's_metals": "Zn at 1.86 Å (4 O), Zn at 1.91 Å (4 O), Zn at 1.96 Å (5 O)", "atoms_within_3.5_Å_of_the_moving_O_xyz": "O 0.00 0.00 0.00; Zn -0.35 1.50 -1.04; Zn 0.92 -0.75 1.50; Zn -1.22 -1.53 -0.11; H -0.67 1.68 1.08; O -2.67 -0.06 -0.27; O 1.39 2.39 -0.55; Zn 0.56 -1.15 -2.52; O -0.42 -2.08 1.89; O 2.76 -0.53 0.65; O -0.31 -2.60 -1.55; O -0.71 2.56 1.50; O 0.36 0.74 -3.13; In 3.20 1.30 -0.36", "imaginary_wavenumber_cm⁻¹": 76}, "end": {"hydrogen_is": "a hydroxyl", "hydrogen": [{"nearest_O_Å": 1.005, "next_O_Å": 1.72, "between_those_O_Å": 2.72, "nearest_O's_metals": "Zn at 2.06 Å (4 O), Zn at 2.09 Å (4 O), In at 2.20 Å (5 O)", "Bader_charge_e": 0.59}]}, "end_over_the_start_eV": {"r²SCAN": 0.86, "HSE06": 0.84, "DD-PBE0": 0.84, "HISS": 0.79, "HSE06, relaxed": 0.83}, "barrier_eV": {"r²SCAN": 1.19, "HSE06": 1.22, "DD-PBE0": 1.23, "HISS": 1.23, "HSE06, relaxed": 1.22}, "barrier's_range_across_methods": {"eV": 0.04, "percent_of_their_mean": 3}, "zero-point_change_eV": -0.02, "rates": {"100 °C": {"prefactor_THz": 25.0, "log10_of_the_rate_per_second": {"r²SCAN": -2.7, "HSE06": -3.1, "DD-PBE0": -3.2, "HISS": -3.2, "HSE06, relaxed": -3.1}, "range_in_decades": 0.5, "H's_rate_over_D's": 1.1}, "250 °C": {"prefactor_THz": 25.0, "log10_of_the_rate_per_second": {"r²SCAN": 1.9, "HSE06": 1.6, "DD-PBE0": 1.6, "HISS": 1.6, "HSE06, relaxed": 1.6}, "range_in_decades": 0.4, "H's_rate_over_D's": 1.1}, "400 °C": {"prefactor_THz": 24.0, "log10_of_the_rate_per_second": {"r²SCAN": 4.5, "HSE06": 4.2, "DD-PBE0": 4.2, "HISS": 4.2, "HSE06, relaxed": 4.2}, "range_in_decades": 0.3, "H's_rate_over_D's": 1.0}}}]}, {"charge": "−1", "start": {"hydrogen_is": "H on metal", "hydrogen": [{"nearest_O_Å": 2.583, "its_metals": "Zn at 1.64 Å (4 O), Zn at 1.71 Å (3 O)", "Bader_charge_e": -0.47}]}, "search": "22 relaxations at neighbouring places, 20 NEBs and 27 saddles", "ionising": "It can give electrons to the conduction band, as it becomes a hydroxyl. In r²SCAN the lowest such way found has its top 1.25 eV over the start. That is only an upper bound, and has no rate, since the band lies well over its true edge at this k-point.", "hops": [{"hop": "H moves among the metals", "saddles_on_the_way": 1, "at_the_highest": "a rearrangement on the way", "H_moves_Å": [2.68], "film's_change": {"furthest_move": "Zn by 0.84 Å", "move_over_0.5_Å": "1 Zn and 3 O", "bonds_broken": "1 Zn–O", "bonds_made": "2 Zn–O"}, "saddle": {"its_unstable_mode_moves_most": "H", "hydrogen": [{"nearest_O_Å": 2.43, "its_metals": "Zn at 1.67 Å (4 O), Zn at 1.99 Å (5 O)", "Bader_charge_e": -0.45}], "atoms_within_3.5_Å_of_the_moving_H_xyz": "H 0.00 0.00 0.00; Zn 1.51 -0.31 -0.65; Zn -1.19 1.17 1.07; Zn -1.32 -1.94 -0.39; O -2.18 -0.71 0.80; O 0.64 0.42 -2.55; O 2.25 -1.04 1.13; O 2.51 1.53 -0.08; O -2.30 1.82 -0.70; O -0.58 0.03 3.03; O -0.29 3.00 0.89; Ga -1.53 -1.42 2.41; Zn -1.23 0.14 -2.99; O -2.51 -0.88 -1.87; O -0.50 -2.74 1.69; Zn 1.45 3.15 0.13", "imaginary_wavenumber_cm⁻¹": 193}, "end": {"hydrogen_is": "H on metal", "hydrogen": [{"nearest_O_Å": 2.621, "its_metals": "Zn at 1.69 Å (5 O), Zn at 1.74 Å (4 O)", "Bader_charge_e": -0.43}]}, "end_over_the_start_eV": {"r²SCAN": 0.44, "HSE06": 0.49, "DD-PBE0": 0.5, "HISS": 0.56, "HSE06, relaxed": 0.48}, "barrier_eV": {"r²SCAN": 0.65, "HSE06": 0.71, "DD-PBE0": 0.73, "HISS": 0.82, "HSE06, relaxed": 0.72}, "barrier's_range_across_methods": {"eV": 0.17, "percent_of_their_mean": 24}, "repeats": [{"method": "r²SCAN in VASP 6.6.1, with its usual PAW potentials (In_d, Ga_d, Zn, O and H), at 600 eV and at the same k-point and structures. Where a filled level lies within 0.5 eV of the conduction edge, the lower of a singlet and a triplet is taken. A charged cell's PBEsol start warns of BRMIX, as it begins from neutral atoms.", "barrier_eV": 0.66}], "zero-point_change_eV": -0.06, "rates": {"100 °C": {"prefactor_THz": 45.0, "log10_of_the_rate_per_second": {"r²SCAN": 4.9, "HSE06": 4.0, "DD-PBE0": 3.7, "HISS": 2.6, "HSE06, relaxed": 4.0}, "range_in_decades": 2.3, "H's_rate_over_D's": 1.5}, "250 °C": {"prefactor_THz": 33.0, "log10_of_the_rate_per_second": {"r²SCAN": 7.3, "HSE06": 6.6, "DD-PBE0": 6.4, "HISS": 5.6, "HSE06, relaxed": 6.6}, "range_in_decades": 1.7, "H's_rate_over_D's": 1.3}, "400 °C": {"prefactor_THz": 29.0, "log10_of_the_rate_per_second": {"r²SCAN": 8.6, "HSE06": 8.1, "DD-PBE0": 8.0, "HISS": 7.3, "HSE06, relaxed": 8.1}, "range_in_decades": 1.3, "H's_rate_over_D's": 1.3}}}, {"hop": "H moves among the metals", "saddles_on_the_way": 2, "H_moves_Å": [3.63], "film's_change": {"furthest_move": "O by 1.62 Å", "move_over_0.5_Å": "5 O, 1 Zn and 1 In", "bonds_broken": "1 In–O and 3 Zn–O", "bonds_made": "1 In–O and 3 Zn–O"}, "saddle": {"its_unstable_mode_moves_most": "H", "hydrogen": [{"nearest_O_Å": 2.425, "its_metals": "Zn at 1.69 Å (4 O), In at 2.31 Å (5 O)", "Bader_charge_e": -0.46}], "atoms_within_3.5_Å_of_the_moving_H_xyz": "H 0.00 0.00 0.00; Zn -1.20 -1.03 -0.58; In 1.52 -1.45 0.95; Zn -1.09 -0.34 2.02; O -2.01 0.82 -1.09; O 2.27 0.58 0.71; O -0.54 -2.15 1.06; In 2.12 0.58 -1.39; O 1.84 -1.53 -1.18; O -1.03 1.65 1.99; O 0.85 -0.38 2.73; Zn 0.96 1.64 2.25; O -0.99 -1.79 -2.42; Zn -2.35 2.21 0.17; O 0.87 0.74 -3.07; In -1.34 1.04 -3.02", "imaginary_wavenumber_cm⁻¹": 102}, "end": {"hydrogen_is": "H on metal", "hydrogen": [{"nearest_O_Å": 2.438, "its_metals": "Zn at 1.66 Å (3 O), Zn at 1.68 Å (4 O), In at 2.34 Å (5 O)", "Bader_charge_e": -0.43}]}, "end_over_the_start_eV": {"r²SCAN": 0.5, "HSE06": 0.55, "DD-PBE0": 0.57, "HISS": 0.64, "HSE06, relaxed": 0.55}, "barrier_eV": {"r²SCAN": 1.03, "HSE06": 1.04, "DD-PBE0": 1.05, "HISS": 1.16, "HSE06, relaxed": 1.05}, "barrier's_range_across_methods": {"eV": 0.13, "percent_of_their_mean": 12}, "zero-point_change_eV": -0.04, "rates": {"100 °C": {"prefactor_THz": 11.0, "log10_of_the_rate_per_second": {"r²SCAN": -0.8, "HSE06": -1.1, "DD-PBE0": -1.2, "HISS": -2.6, "HSE06, relaxed": -1.1}, "range_in_decades": 1.8, "H's_rate_over_D's": 1.3}, "250 °C": {"prefactor_THz": 9.0, "log10_of_the_rate_per_second": {"r²SCAN": 3.1, "HSE06": 2.9, "DD-PBE0": 2.8, "HISS": 1.8, "HSE06, relaxed": 2.9}, "range_in_decades": 1.3, "H's_rate_over_D's": 1.2}, "400 °C": {"prefactor_THz": 8.0, "log10_of_the_rate_per_second": {"r²SCAN": 5.2, "HSE06": 5.1, "DD-PBE0": 5.0, "HISS": 4.2, "HSE06, relaxed": 5.1}, "range_in_decades": 1.0, "H's_rate_over_D's": 1.2}}}]}], "note_on_the_runs": "A run of rough relaxations has up to four, with the time of all and the steps of the longest.", "run_times": ["rough r²SCAN relaxations of a search, in our DFT code, 15 runs (157 atoms): 113 to 661 s each on 8 vCPUs (AMD EPYC, Intel Xeon).", "rough r²SCAN bands, with their saddles and descents, in our DFT code, 123 runs (157 atoms): 105 to 2,671 s each on 8 vCPUs (AMD EPYC, Intel Xeon).", "r²SCAN saddle search and single point, in our DFT code, 6 runs (157 atoms): 233 to 448 s each on 8 vCPUs (AMD EPYC).", "single points in HSE06, DD-PBE0, HISS, with the search for lower states, in our DFT code, 10 runs (157 atoms): 36 to 49 s each on one H200.", "HSE06 saddle search and single point, in our DFT code, 5 runs (157 atoms): 22 to 32 s each on one H200.", "r²SCAN relaxation and single point, in our DFT code, 5 runs (157 atoms): 117 to 356 s each on 8 vCPUs (AMD EPYC).", "HSE06 relaxation and single point, in our DFT code, 5 runs (157 atoms): 20 to 24 s each on one H200.", "the whole cell's rough r²SCAN force constants, by finite differences, in our DFT code, 7 runs (157 atoms): 141 to 168 s each on one H200.", "the whole cell's rough r²SCAN force constants, by finite differences, in our DFT code, 3 runs (157 atoms): 156 to 170 s each on one H100.", "single points in r²SCAN, HSE06, DD-PBE0, HISS, with the search for lower states, in our DFT code, 5 runs (157 atoms): 39 to 64 s each on one H100."]}